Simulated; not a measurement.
{"property": "local vibrational modes of a defect", "host": "germanium", "formula": "Ge", "defect": "In on a site of Ge paired with an interstitial Li", "symbol": "In_Ge–Li_i", "charge": "0", "space_group_of_the_host": "Fd-3m", "series": ["Local modes of an interstitial Li paired with another defect, in germanium", "Local modes of In_Ge–Li_i in germanium, by charge", "Local modes of In_Ge–Li_i(0) across hosts"], "method": "Every value is calculated by DFT, and not measured, in the plane-wave PAW program VASP 6.6.1, and is in the meta-GGA r²SCAN unless it's under another method's name. The cell has 64 sites, on the measured lattice (at 298 K, doi:10.1107/S0021889875010965), with a shifted 2×2×2 k-mesh, a cutoff of 500 eV and the PAW files Ge_d, In_d and Li_sv_GW. Each run began with a rough one in PBEsol. The form and spin that it starts from were the lowest at this charge in HSE06, in a search of many sites, shapes and spins in our DFT code, on an earlier build, in which this charge is stable for some Fermi levels. That leaves out states whose carrier spreads into the host's bands. Such a search misses a lower form in about 4% of cases. r²SCAN relaxed that start, and moved the light atom (Li#1) by ±0.02 Å along three axes. The other force constants began as the perfect supercell's in r²SCAN, with guessed springs for new bonds. Those that a local mode needs were then calculated, by further moves along it, until at least 95% of it lay along calculated moves. That analysis is by our own code. To compare methods, r²SCAN, the screened hybrid HSE06 and the GGAs PBEsol and RPBE were each set to relax the defect in a cell of 64 sites with one k-point, and to move it there along the highest of those modes, up to three (only the highest of a degenerate set), allowing for a small change in their shape. All keep that one lattice. Each method's own would change its values. There is no dispersion term, spin–orbit coupling, temperature or zero-point expansion of the lattice.", "lab_check": "For modes of heavier atoms, r²SCAN passed a check against 45 measured lines in semiconductors, with none in an oxide. It found no mode for one. Its harmonic values of the rest were 2.0% off on average and 9% at worst, and its changes between defects in one host were 8% off, with the right sign in 269 of the 270 that were over 3%. HSE06 was about 2% off, and PBEsol and RPBE 3 to 4% too low. Over both H and heavier atoms, 45 isotope shifts were 4.6% off. Most of the measured lines were read in abstracts, reviews and tables, and no mode in a gap of the host's bands was among them.", "known_error": "No larger cell was tried in this host. In silicon, a cell of this size with this k-mesh mostly gave wavenumbers up to 3% lower than one of 216 sites, and another structure for H beside Pt or Ag. Harder PAW files at 950 eV changed 115 defects' modes by 0.5% on average and 7% at most. Moving every atom changed three defects' by at most 0.2%. A mode near a band's edge can count as local in one cell and not in another, and one can be missed if it's weakly localised, above all in a gap, or if it lies mostly on a displaced neighbour. Under 1,000 cm⁻¹ HSE06's values, which come from its forces, are now and then rough. ", "definitions": "A local mode here lies outside the perfect crystal's phonon bands (over 1% above their top, or in a gap and 2.5% clear of them), and has at least 30% of its kinetic energy on the light atoms and their neighbours. The defect's other atoms may have modes of their own, which are given apart, and only where they were calculated and lie over 2% above the bands. The point group is that of the atoms within about 3 Å of the defect, to 0.05 Å. Modes that it makes degenerate are given as one, at their mean, since the cell's shape and its k-points can split them, and can lower the point group too. Wavenumbers are harmonic unless they're called anharmonic, and are for each element's commonest isotope. Whether a mode shows in infrared absorption or Raman scattering isn't calculated. A light atom's force constants and own wavenumbers are with every other atom held, along its three principal axes, and aren't lines of a spectrum. Its quartiles are those of the wavenumbers among which its kinetic energy along that axis is shared once all atoms move. Inside the host's bands these are rough, since they rest mostly on the perfect crystal's force constants, and are no sharp lines. A small v is a vacancy.", "structure_in_r²SCAN": {"shape": "One In lies on a 4-fold site of Ge, with 4 Ge at 2.50 to 2.59 Å and 1 Li at 2.59 Å. One Li lies between the sites, with 9 Ge at 2.57 to 2.87 Å and 1 In at 2.59 Å. Those two atoms are 2.59 Å apart.", "point_group": "C3v", "atoms_Å": {"Li#1": "0.000 0.000 0.000", "Ge#2": "-1.498 -1.445 1.499", "Ge#3": "1.446 1.499 1.499", "Ge#4": "-1.498 1.499 -1.446", "In#5": "1.494 -1.495 -1.495", "Ge#6": "-0.071 -2.845 0.071", "Ge#7": "2.845 0.071 0.071", "Ge#8": "-0.071 0.071 -2.846", "Ge#9": "-0.025 0.026 2.872", "Ge#10": "-0.025 2.872 0.025", "Ge#11": "-2.872 0.026 0.025"}, "largest_force_left_eV/Å": 0.003}, "electrons_in_r²SCAN": {"net_spin_μB": 0, "least_gap_within_one_spin_at_the_k_point_eV": 0.84, "energies_of_other_net_spins_above_it_unrelaxed_with_64_sites_and_one_k_point_eV": {"2 μB": 0.76}}, "top_of_the_host's_phonon_bands_in_r²SCAN": "297 cm⁻¹, from the force constants of a perfect cell of 216 sites.", "local_modes": [{"r²SCAN_wavenumber_cm⁻¹": 380, "degeneracy": 1, "lies": "28% above the host's phonon bands", "motion": "It mainly stretches In#5–Li#1.", "shares_of_its_kinetic_energy": {"Li#1": 0.87, "In#5": 0.06}, "moves_for_a_longest_of_1": {"Li#1": "-0.58 0.59 0.57", "In#5": "0.04 -0.04 -0.04"}, "changes_of_bonds_with_those_moves": {"Li#1–Ge#2": -0.37, "Li#1–Ge#3": -0.38, "Li#1–Ge#4": -0.4, "Li#1–In#5": 1.06, "Li#1–Ge#7": 0.56, "Li#1–Ge#6": 0.58, "Li#1–Ge#8": 0.55, "Li#1–Ge#11": -0.6, "Li#1–Ge#9": -0.59, "Li#1–Ge#10": -0.62}, "direction_of_Li#1's_move": "1° from a ⟨111⟩ direction", "isotopes_in_r²SCAN": [{"change": "⁶Li in place of ⁷Li at Li#1", "wavenumber_cm⁻¹": 407, "shift_cm⁻¹": 26.9}], "by_method_with_64_sites_and_one_k_point_cm⁻¹": {"r²SCAN": 386, "HSE06": 389, "PBEsol": 379, "RPBE": 384}, "methods'_range_as_%_of_their_mean": 2.6}, {"r²SCAN_wavenumber_cm⁻¹": 352, "degeneracy": 2, "split_in_this_cell_into_cm⁻¹": [353, 351], "lies": "19% above the host's phonon bands", "shares_of_its_kinetic_energy": {"Li#1": 0.73, "Ge#2": 0.06, "Ge#4": 0.06, "Ge#3": 0.06}, "isotopes_in_r²SCAN": [{"change": "⁶Li in place of ⁷Li at Li#1", "wavenumber_cm⁻¹": 374, "shift_cm⁻¹": 21.5}], "by_method_with_64_sites_and_one_k_point_cm⁻¹": {"r²SCAN": 350, "HSE06": 346, "PBEsol": 337, "RPBE": 348}, "methods'_range_as_%_of_their_mean": 3.8}], "light_atoms_in_r²SCAN": [{"atom": "Li#1", "neighbours_Å": {"Ge#2": 2.565, "Ge#3": 2.566, "Ge#4": 2.566, "In#5": 2.589, "Ge#7": 2.847, "Ge#6": 2.847, "Ge#8": 2.848, "Ge#11": 2.872, "Ge#9": 2.872, "Ge#10": 2.873}, "principal_axes": [{"axis": "-0.58 0.59 0.57", "force_constant_eV/Å²": 3.42, "own_wavenumber_cm⁻¹": 364, "quartiles_cm⁻¹": [380, 380, 380]}, {"axis": "0.74 0.67 0.06", "force_constant_eV/Å²": 2.77, "own_wavenumber_cm⁻¹": 327, "quartiles_cm⁻¹": [290, 350, 350]}, {"axis": "0.34 -0.46 0.82", "force_constant_eV/Å²": 2.72, "own_wavenumber_cm⁻¹": 325, "quartiles_cm⁻¹": [290, 350, 350]}]}], "bonds_by_method_with_64_sites_and_one_k_point_Å": {"mean from Li#1 to Ge#2, Ge#3 and Ge#4": {"r²SCAN": 2.567, "HSE06": 2.568, "PBEsol": 2.572, "RPBE": 2.577}}, "host_crystal": {"primitive_cell_Å": ["0.0000 2.8289 -2.8289", "-2.8285 -2.8288 0.0000", "0.0000 2.8289 2.8289"], "supercell_matrices": {"64 sites": [[2, 4, 2], [2, 0, 2], [2, 0, -2]]}}, "run_times": ["r²SCAN relaxation, force constants and local modes, in VASP, in the small cell, on a 2×2×2 k-mesh (65 atoms): 5,977 s on 32 vCPUs (AMD EPYC).", "r²SCAN relaxation and displacements, in VASP, in the small cell (65 atoms): 1,423 s on 16 vCPUs (AMD EPYC).", "HSE06 relaxation and displacements, in VASP, in the small cell (65 atoms): 7,332 s on 32 vCPUs (Intel Xeon).", "PBEsol relaxation and displacements, in VASP, in the small cell (65 atoms): 667 s on 16 vCPUs (AMD EPYC).", "RPBE relaxation and displacements, in VASP, in the small cell (65 atoms): 896 s on 16 vCPUs (AMD EPYC).", "r²SCAN single point at another spin, in VASP, in the small cell (65 atoms): 260 s on 32 vCPUs (AMD EPYC)."]}